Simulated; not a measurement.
{"material": "amorphous InGaO₃", "nominal_atomic_percent": {"Ga": 20.0, "In": 20.0, "O": 60.0}, "how_its_cells_were_made": "The learned potential PET-MAD-S 1.6 cooled 6 melts of about 100 atoms (starting temperature 3000 to 3400 K) at 66 to 230 K/ps, with its pressure corrected to DFT's, to 45% of their starting temperature, and then to 300 K in a few ps. VASP, in r²SCAN+rVV10 without spin, then relaxed each glass's atoms and volume at 0 K. Springs kept the hot anions from pairing. So fast a quench leaves more disorder than a real glass has, and the composition may really crystallise or unmix.", "cell": "Number 1 of 6. One cell's values scatter about the glass's.", "atoms_in_the_cell": {"Ga": 20, "In": 20, "O": 60}, "structure": {"method": "A learned potential's quench, last relaxed in r²SCAN+rVV10 by our DFT code.", "cubic_cell_side_angstrom": 10.741, "positions_angstrom": {"Ga": [[4.99, 7.29, 9.01], [9.91, 9.85, 3.32], [7.05, 1.07, 0.97], [4.51, 8.77, 6.5], [7.66, 1.65, 8.41], [1.37, 3.22, 5.92], [0.46, 1.95, 2.92], [0.01, 8.92, 6.18], [7.88, 4.22, 1.76], [3.87, 3.51, 4.4], [5.03, 0.11, 3.43], [7.99, 5.93, 10.27], [4.11, 8.39, 0.74], [9.36, 1.71, 5.35], [4.07, 7.83, 3.72], [2.12, 6.2, 10.16], [0.15, 3.77, 0.44], [10.63, 7.22, 8.63], [6.54, 6.11, 4.24], [9.25, 9.87, 9.91]], "In": [[2.28, 0.07, 4.71], [1.17, 10.31, 1.22], [3.43, 2.27, 1.45], [4.6, 5.45, 1.64], [2.53, 6.2, 6.75], [2.05, 9.62, 8.88], [7.84, 7.47, 7.48], [0.0, 1.18, 8.41], [9.28, 5.06, 4.82], [5.79, 3.32, 10.02], [9.52, 4.03, 7.99], [9.61, 7.06, 2.17], [4.92, 10.69, 9.57], [6.6, 2.39, 4.13], [7.04, 8.75, 1.43], [4.32, 1.53, 6.93], [5.86, 4.63, 7.12], [7.41, 9.38, 5.04], [2.59, 3.19, 9.19], [1.54, 5.29, 2.87]], "O": [[10.62, 4.48, 6.26], [9.29, 5.92, 8.74], [8.99, 0.06, 4.76], [3.86, 8.65, 8.27], [0.33, 10.48, 10.04], [5.29, 7.61, 1.91], [3.01, 3.87, 2.79], [3.84, 10.42, 6.04], [2.49, 4.65, 5.32], [6.33, 8.78, 6.85], [2.06, 0.98, 2.64], [9.19, 4.82, 0.62], [0.08, 8.74, 1.99], [4.68, 1.95, 3.23], [5.33, 3.18, 5.66], [6.02, 0.88, 8.03], [5.35, 4.86, 3.59], [1.97, 5.2, 8.63], [3.86, 6.76, 10.5], [1.39, 2.52, 7.61], [8.12, 10.29, 0.51], [0.07, 3.6, 2.34], [5.89, 7.8, 4.38], [4.49, 3.29, 8.28], [7.32, 3.68, 8.26], [3.07, 6.71, 2.6], [7.49, 2.12, 10.25], [10.31, 3.01, 9.58], [6.7, 6.51, 8.98], [6.23, 0.4, 4.8], [10.21, 0.6, 2.23], [0.37, 2.02, 4.8], [3.67, 9.63, 3.35], [1.23, 7.77, 9.73], [8.39, 8.67, 3.18], [1.15, 5.39, 0.72], [7.37, 2.52, 2.17], [8.84, 0.27, 8.58], [8.0, 5.59, 3.11], [9.26, 8.43, 8.8], [4.55, 6.19, 7.5], [4.02, 4.0, 0.22], [6.57, 4.95, 0.57], [8.44, 3.14, 4.64], [9.04, 8.24, 5.96], [9.15, 2.13, 7.11], [2.9, 2.08, 5.35], [3.19, 0.75, 8.73], [5.57, 8.84, 10.29], [6.17, 10.54, 2.06], [10.65, 6.19, 3.72], [0.79, 10.22, 7.27], [0.76, 7.38, 6.99], [3.38, 7.7, 5.47], [2.97, 9.7, 0.27], [5.09, 1.45, 0.3], [0.64, 9.55, 4.56], [8.36, 7.39, 0.57], [7.41, 5.75, 5.91], [1.7, 2.48, 0.22]]}}, "density": {"method": "The volume that VASP's r²SCAN+rVV10 gave after the learned potential's quench.", "known_error": "It was 4% from the measured density (root mean square) in 45 oxide glasses and dense films.", "g_per_cm3": 6.23}, "thermal_conductivity": {"method": "Calculated by the harmonic theory of Allen and Feldman, in r²SCAN+rVV10 without spin, by our plane-wave PAW DFT code. That relaxed the cell's atoms again at its volume, to 0.003 eV/Å, and found its force constants by perturbation theory, at 500 eV and Γ. They were interpolated to 4×4×4 wavevectors, with the long-ranged forces of the Born charges. A mode's diffusivity sums its couplings to the others by the heat flux, and we gave that sum's delta function a Gaussian's standard deviation of 1 meV, which is four spacings of the lower half of the modes. The modes have Bose–Einstein statistics, and the structure is frozen at every temperature. Anharmonicity, the long free paths of sound waves, any electrons' heat and a film's interfaces are left out.", "known_error": "It usually reads low, and it failed its check on films. For about 55 bulk oxide glasses at room temperature, it gave a median 0.8 of the measured value, and 0.65 to 1.1 for eight in ten. About a quarter of those were measured as diffusivities, which we multiplied by our own heat capacities. For 19 oxide and nitride films the median was 0.8 too, but that range was 0.5 to 1.6, and it predicted the changes between one laboratory's films no better than assuming none. In–Zn and In–Ga–Zn oxides read 0.45 to 0.75, and no oxide of Hf or Zr could be checked. Other temperatures are nearly unchecked, and the cold values can be much lower still, as Si₃N₄'s was at 100 K.", "at_300_k_w_per_m_k": 0.804, "along_x_y_and_z_at_300_k_w_per_m_k": [0.816, 0.791, 0.805], "by_temperature_w_per_m_k": {"100 K": 0.453, "150 K": 0.595, "200 K": 0.692, "250 K": 0.758, "300 K": 0.804, "400 K": 0.86, "500 K": 0.89, "600 K": 0.908}}, "dielectric_response": {"method": "Perturbation theory in r²SCAN+rVV10 by our DFT code, on a shifted 2×2×2 mesh, with the ions' part from the harmonic modes at Γ. One soft mode can dominate that part in a cell.", "known_error": "These weren't themselves checked against measurements. In 356 oxide cells both constants were a median 2% above those of a method in VASP, whose static constant erred by about 25% against measured oxides. That one was 1.6 to 1.8 times too high for five of nine films with much La or Zr, and only 0.4 to 0.6 of the four highest measured constants, those of Nb₂O₅, SrTa₂O₆, LaLuO₃ and a bismuth borate.", "electronic_dielectric_constant": 4.11, "static_dielectric_constant": 14.4, "mean_born_charges_e": {"Ga": 2.95, "In": 3.28, "O": -2.08}}, "notes_on_the_results": {"remarks": ["1 of the 6 melts showed Bragg peaks at first, and ended amorphous only when cooled again, faster."]}, "run_times": ["r²SCAN+rVV10 relaxation, perturbation theory with a field and Allen–Feldman sums in our DFT code (100 atoms): 576 s on 16 vCPUs (AMD EPYC)."]}